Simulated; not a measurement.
{"formula": "C4H8Cl2O", "space_group": "C2/c", "property": "Bader charges", "method": {"name": "r²SCAN+rVV10, with Bader's analysis of the density", "program": "our DFT code", "known_error": "In our tests on over 100 crystals, our DFT code's and VASP's mean charges of an element differed by 0.01 e in the median, and by about 0.3 e at most, in perchlorates, where our DFT code's match a calculation with all the electrons."}, "notes": ["Sites are numbered by element in the order of the structure's list, and are given only where an element's atoms differ by 0.05 e or more.", "A Bader charge is not an oxidation state: in a salt it's usually smaller, and in an alloy it also counts how the atoms share the space.", "Our own script averages the atoms' charges, and gives any maximum of the density on a bond between two like atoms of a non-metal or metalloid to those atoms.", "The remaining notes are on the crystal's structure and ground state.", "In a crystal of molecules, the gap in r²SCAN+rVV10 was typically 35 to 45% narrower than by G₀W₀ in our tests."], "values": {"mean_charges_e": {"C": 0.27, "H": 0.08, "O": -1.22, "Cl": -0.26}, "charges_of_unlike_sites_e": {"C1": 1.01, "C2": -0.07, "C3": -0.06, "C4": 0.19, "H1": 0.05, "H2": 0.05, "H3": 0.07, "H4": 0.07, "H5": 0.06, "H6": 0.06, "H7": 0.17, "H8": 0.16}, "mean_basin_volumes_Å3": {"C": 9.0, "H": 6.4, "O": 17.0, "Cl": 31.5}}, "structure": {"cell": {"a": 13.864, "b": 8.218, "c": 13.059, "beta": 114.98}, "sites": [["C", "8f", 0.0182, 0.0261, 0.3801], ["C", "8f", 0.0685, 0.1385, 0.9059], ["C", "8f", 0.0896, 0.1689, 0.4305], ["C", "8f", 0.1998, 0.3941, 0.2376], ["H", "8f", 0.0098, 0.2346, 0.8694], ["H", "8f", 0.0485, 0.283, 0.397], ["H", "8f", 0.1113, 0.1548, 0.9972], ["H", "8f", 0.1286, 0.145, 0.8724], ["H", "8f", 0.1158, 0.1665, 0.5222], ["H", "8f", 0.1615, 0.1592, 0.4161], ["H", "8f", 0.1554, 0.282, 0.2291], ["H", "8f", 0.2147, 0.1224, 0.7285], ["O", "8f", 0.0771, 0.0438, 0.1785], ["Cl", "8f", 0.158, 0.4808, 0.1006], ["Cl", "8f", 0.1739, 0.4717, 0.8299]], "relaxed_in": "r²SCAN+rVV10", "starting_structure": "a measured one from the Crystallography Open Database"}, "ground_state": {"method": "r²SCAN+rVV10", "program": "our DFT code", "energy_above_hull_meV_per_atom": 156, "magnetic_order": "none"}, "notes_on_the_results": {"notes": ["The remaining notes are on the crystal's structure and ground state.", "Its volume ends 9% smaller and its cell's c ends 6% shorter than in the measured structure from which it began. The calculation leaves out thermal and zero-point expansion."]}, "run_times": {"this_property": ["Our DFT code, r²SCAN+rVV10 single point with Bader charges (60 atoms, 60 k-points): 39 s on 16 vCPUs (Intel Xeon)."]}}